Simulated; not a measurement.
{"formula": "Sc3Re2Si4", "space_group": "C2/c", "property": "plasma frequency and Fermi velocity", "method": {"name": "r²SCAN", "program": "The DFT code and BoltzTraP2 26.3.1", "known_error": "In our tests on 28 metals, its plasma frequencies missed the measured ones by 13% in the median and were mostly too high, most of all in the magnets Fe and FeSn, at 1.7 and 2.6 times the measured."}, "notes": ["BoltzTraP2 interpolated the bands from 5514 irreducible k-points. The sums over the Fermi surface are at 300 K, without spin–orbit coupling. The plasma frequency is Drude's, unscreened. All electrons are taken to have one mean free path λ, which isn't calculated. Correlations that make electrons heavier are left out."], "structure": {"cell": {"a": 19.567, "b": 5.347, "c": 13.677, "beta": 125.41}, "sites": [["Sc", "8f", 0.0827, 0.1143, 0.1597], ["Sc", "8f", 0.1162, 0.136, 0.4535], ["Sc", "8f", 0.1648, 0.3721, 0.8619], ["Re", "8f", 0.0251, 0.3878, 0.9236], ["Re", "8f", 0.2358, 0.0922, 0.7173], ["Si", "4e", 0, 0.3907, 0.25], ["Si", "4e", 0, 0.8575, 0.25], ["Si", "8f", 0.116, 0.388, 0.6255], ["Si", "8f", 0.1741, 0.2758, 0.0725], ["Si", "8f", 0.2284, 0.1193, 0.3905]], "relaxed_in": "r²SCAN", "starting_structure": "a calculated one from the Materials Project"}, "values": {"plasma_frequency_eV": 1.4, "rms_fermi_velocity_1e5_m_per_s": 1.64, "resistivity_times_mean_free_path_1e-16_ohm_m2": 46.0, "lowest_plasma_frequency_eV": 1.22, "highest_plasma_frequency_eV": 1.6, "resistivity_times_mean_free_path_along_best_axis_1e-16_ohm_m2": 37.7, "resistivity_times_mean_free_path_along_worst_axis_1e-16_ohm_m2": 59.3}, "ground_state": {"method": "r²SCAN", "program": "dft", "energy_above_hull_meV_per_atom": 0, "magnetic_order": "none"}, "notes_on_the_results": {"notes": ["The plasma frequency is 1.60 eV at 4° from the normal to the ab plane, 1.36 along b and 1.22 at 4° from a, with a root mean square of 1.40. On their own k-mesh, these sums have 0.45 states per eV and atom at the Fermi level.", "The resistivity times λ is 37.7 × 10⁻¹⁶ Ω m² normal to the ab plane, 45.9 along b and 59.3 along a, with a harmonic mean of 46.0."]}, "run_times": {"this_property": ["r²SCAN single point with band energies, 20 runs (36 atoms, 80 k-points): from 26 s (bands at 40 k-points) to 2.7 min (bands at 713 k-points) on 16 vCPUs (AMD EPYC), summing to 39 min.", "BoltzTraP2, band interpolation and Boltzmann transport, 5 runs (36 atoms, 11 bands): from 4 s (40 irreducible k-points) to 30 s (1,986 irreducible k-points) on 4 vCPUs (AMD EPYC), summing to 50 s.", "BoltzTraP2, band interpolation and Boltzmann transport (36 atoms, 11 bands, 5,514 irreducible k-points): 69 s on 32 vCPUs (AMD EPYC).", "Together these used 11 vCPU-hours."]}}